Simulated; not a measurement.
{"material": "amorphous Si₉₁Mg₉ oxynitride with 60% N", "family": "silicate glasses and oxynitrides", "design": {"base": "Si", "second": "Mg", "second_percent": 9, "third": null, "third_percent": 0, "fourth": null, "fourth_percent": 0, "nitrogen": 60}, "nominal_atomic_percent": {"Mg": 3.64, "N": 35.7, "O": 23.8, "Si": 36.85}, "method": "One cell of this glass, which learned potentials quenched from the melt and DFT then relaxed. One cell's values scatter about the glass's. Springs kept the hot anions from pairing. So fast a quench leaves more disorder than a real glass has, and the composition may really crystallise or unmix. VASP then calculated the cells in r²SCAN+rVV10 at one k-point, without spin. A cell counts as relaxed if no force is over 0.15 eV/Å. A learned potential proposes how the ions follow a strain or a field, and directions in which it slides are pinned. That can leave one cell's modulus a fifth too high. The moduli are Voigt's averages, an upper bound. Neighbours are counted within 1.32 times the cation's usual distance to its three nearest anions, and their means are over the cations. The mean bond length averages each kind of bond's median. The formation energy is from the elements' crystals and molecules, whose runs had their own cutoff and k-meshes, with no correction. The electrons' responses are plain r²SCAN's. The spectrum is of independent electrons on a finer mesh, with the empty bands raised by HSE06's shift. Tauc's line is fitted where α is 30,000 to 200,000 per cm, and no gap is given where it ends well below the cells' lowest transitions. The index is at 633 nm, from ε∞ in a finite field, with that spectrum's dispersion.", "check_against_measurements": {"summary": "Against measurements on dense films and bulk glasses of oxides and oxynitrides, this method's mean error, and its root-mean-square error in a change, were: density 1% low and 5% (45 cases); Young's modulus 18% low and 21% (29 cases); index 1% high and 3% (34 cases); dielectric constant κ 3% low and 37% (76 cases); Tauc gap 13% low and 23% (31 cases, and 1 with no value). Over amorphous materials of all sorts, they were 1% high and 2% for 50 bond lengths, and 1% high and 13% for 53 coordination numbers. No formation energy or thermal conductivity was compared.", "properties": {"density": {"bar": "met", "least_change_taken_as_resolved": "12%"}, "Young's modulus": {"bar": "missed, with an error in a change of 21% (23% among films), against a bar of 11% and 64% for predicting no change", "least_change_taken_as_resolved": "26%"}, "refractive index": {"bar": "missed, with an error in a change of 4.1% among films, against a bar of 3.5% and 19% for predicting no change", "least_change_taken_as_resolved": "7%"}, "dielectric constant κ": {"bar": "missed, with an error in a change of 37% (45% among films), against a bar of 15% and 90% for predicting no change", "least_change_taken_as_resolved": "57%"}, "Tauc gap": {"bar": "missed, with an error in a change of 23%, against a bar of 9% and 39% for predicting no change", "least_change_taken_as_resolved": "26%"}, "mean bond length": {"bar": "missed, with an error in a change of 2.7% among films, against a bar of 2% and 22% for predicting no change", "least_change_taken_as_resolved": "4%"}, "mean coordination number": {"bar": "missed, with an error in a change of 13% (15% among films), against a bar of 10% and 69% for predicting no change", "least_change_taken_as_resolved": "17%"}}}, "atoms_in_the_cell": {"Mg": 4, "N": 36, "O": 24, "Si": 37}, "density_g_per_cm3": 2.816, "youngs_modulus_gpa": 174.274, "mean_coordination": 4.098, "mean_bond_length_angstrom": 1.745, "formation_energy_ev_per_atom": -1.729, "static_dielectric_constant": 7.318, "refractive_index": 1.828, "tauc_gap_ev": 5.163, "bulk_modulus_gpa": 122.98, "shear_modulus_gpa": 68.947, "electronic_dielectric_constant": 3.266, "hse06_gap_between_levels_at_gamma_ev": 4.781, "failures": [], "structure_from_the_learned_potential": {"cubic_cell_side_angstrom": 10.613, "positions_angstrom": {"Mg": [[4.569, 2.622, 3.922], [7.169, 3.075, 9.928], [2.796, 0.587, 8.175], [6.616, 0.023, 0.683]], "N": [[9.609, 0.675, 6.154], [3.205, 5.256, 4.959], [6.756, 8.6, 0.273], [2.883, 2.56, 0.744], [5.406, 6.293, 6.585], [2.075, 8.13, 4.582], [9.467, 7.613, 4.409], [0.835, 6.697, 0.539], [9.089, 2.638, 8.276], [9.161, 2.226, 3.664], [4.189, 4.441, 8.309], [5.366, 6.7, 9.469], [1.468, 4.201, 9.845], [6.267, 5.015, 4.28], [7.53, 4.037, 1.982], [3.52, 8.04, 0.369], [2.087, 10.231, 6.558], [9.103, 8.522, 7.944], [7.105, 4.646, 8.401], [6.573, 8.288, 7.813], [10.424, 6.149, 8.708], [0.699, 0.752, 4.438], [5.053, 9.74, 9.195], [3.649, 5.196, 0.39], [8.726, 6.681, 1.426], [7.907, 3.031, 6.154], [0.937, 2.847, 2.449], [9.567, 4.857, 3.467], [10.049, 4.328, 0.664], [9.004, 5.59, 6.398], [1.189, 8.503, 9.037], [7.239, 0.324, 7.361], [4.6, 1.53, 7.929], [7.229, 8.662, 5.572], [5.13, 3.526, 5.872], [5.858, 6.341, 1.658]], "O": [[0.387, 1.914, 10.395], [9.901, 0.131, 9.017], [7.527, 1.255, 1.708], [0.736, 3.551, 5.03], [5.489, 3.24, 0.106], [1.556, 5.393, 6.713], [6.747, 1.161, 9.729], [0.312, 7.46, 6.663], [6.541, 2.358, 3.914], [4.742, 3.925, 2.449], [9.734, 8.823, 0.105], [3.096, 1.636, 3.873], [8.787, 10.126, 3.808], [0.744, 6.184, 4.454], [0.307, 8.36, 2.409], [4.5, 8.86, 5.826], [2.687, 7.486, 6.844], [7.19, 8.332, 2.903], [2.488, 6.463, 9.058], [0.959, 1.528, 7.712], [1.867, 0.357, 1.954], [4.426, 0.081, 1.108], [2.682, 10.611, 10.117], [2.755, 2.943, 6.602]], "Si": [[7.165, 7.512, 1.495], [1.319, 7.08, 7.936], [8.132, 8.677, 4.165], [10.449, 3.387, 3.634], [9.606, 0.759, 4.411], [1.027, 3.164, 0.673], [5.871, 0.599, 8.51], [9.638, 5.941, 4.789], [0.232, 5.361, 10.151], [10.412, 1.675, 8.912], [8.984, 5.0, 1.824], [8.399, 1.565, 7.0], [4.202, 3.634, 0.875], [2.972, 4.883, 9.454], [10.167, 9.155, 9.173], [1.693, 1.407, 3.205], [7.758, 9.282, 7.142], [9.573, 6.895, 7.461], [1.994, 7.599, 10.291], [2.858, 8.94, 5.894], [4.267, 3.019, 7.302], [6.119, 4.89, 2.557], [4.881, 5.204, 5.387], [8.359, 4.166, 7.389], [6.05, 8.279, 9.381], [5.803, 7.965, 6.342], [2.952, 0.904, 0.894], [2.109, 6.556, 5.468], [0.519, 7.853, 3.918], [5.636, 5.521, 8.22], [10.157, 7.65, 1.136], [4.002, 9.624, 10.489], [6.675, 3.485, 5.129], [7.74, 2.414, 2.704], [2.055, 4.13, 5.794], [4.655, 6.557, 0.409], [0.783, 0.627, 6.219]]}}, "structure_relaxed_by_dft": {"cubic_cell_side_angstrom": 10.609, "positions_angstrom": {"Mg": [[4.577, 2.605, 3.916], [7.177, 3.052, 9.927], [2.789, 0.587, 8.175], [6.61, 0.03, 0.697]], "N": [[9.606, 0.678, 6.156], [3.204, 5.258, 4.976], [6.738, 8.603, 0.273], [2.89, 2.561, 0.741], [5.411, 6.285, 6.594], [2.081, 8.138, 4.566], [9.468, 7.618, 4.391], [0.825, 6.692, 0.531], [9.084, 2.635, 8.278], [9.162, 2.24, 3.675], [4.19, 4.436, 8.309], [5.36, 6.697, 9.47], [1.466, 4.193, 9.852], [6.259, 5.009, 4.281], [7.527, 4.041, 1.998], [3.512, 8.032, 0.361], [2.107, 10.242, 6.547], [9.091, 8.511, 7.948], [7.103, 4.64, 8.409], [6.565, 8.293, 7.812], [10.412, 6.123, 8.688], [0.702, 0.752, 4.44], [5.028, 9.725, 9.172], [3.646, 5.189, 0.393], [8.717, 6.683, 1.416], [7.895, 3.026, 6.161], [0.937, 2.841, 2.453], [9.58, 4.866, 3.457], [10.043, 4.321, 0.666], [8.993, 5.587, 6.392], [1.183, 8.485, 9.022], [7.228, 0.322, 7.356], [4.588, 1.524, 7.929], [7.235, 8.651, 5.572], [5.133, 3.518, 5.877], [5.858, 6.341, 1.654]], "O": [[0.388, 1.9, 10.398], [9.895, 0.131, 8.998], [7.553, 1.268, 1.691], [0.736, 3.567, 5.044], [5.508, 3.247, 0.127], [1.554, 5.41, 6.734], [6.732, 1.145, 9.727], [0.302, 7.464, 6.655], [6.541, 2.344, 3.91], [4.735, 3.93, 2.458], [9.734, 8.83, 0.104], [3.103, 1.618, 3.874], [8.783, 10.133, 3.812], [0.749, 6.197, 4.456], [0.309, 8.37, 2.396], [4.509, 8.835, 5.791], [2.682, 7.501, 6.834], [7.189, 8.332, 2.9], [2.477, 6.447, 9.055], [0.964, 1.528, 7.716], [1.868, 0.353, 1.95], [4.428, 0.078, 1.101], [2.673, 0.001, 10.11], [2.752, 2.949, 6.61]], "Si": [[7.157, 7.514, 1.489], [1.32, 7.052, 7.912], [8.133, 8.681, 4.161], [10.456, 3.397, 3.64], [9.602, 0.769, 4.415], [1.013, 3.16, 0.679], [5.858, 0.585, 8.502], [9.63, 5.944, 4.783], [0.224, 5.352, 10.139], [10.406, 1.677, 8.913], [8.977, 5.003, 1.822], [8.391, 1.559, 7.004], [4.206, 3.633, 0.881], [2.97, 4.869, 9.455], [10.167, 9.152, 9.164], [1.695, 1.401, 3.206], [7.757, 9.28, 7.142], [9.557, 6.889, 7.453], [1.986, 7.596, 10.281], [2.868, 8.95, 5.871], [4.268, 3.015, 7.306], [6.115, 4.892, 2.558], [4.88, 5.199, 5.395], [8.355, 4.16, 7.392], [6.035, 8.275, 9.377], [5.81, 7.954, 6.339], [2.952, 0.908, 0.893], [2.115, 6.568, 5.453], [0.527, 7.859, 3.903], [5.637, 5.517, 8.229], [10.15, 7.648, 1.131], [3.991, 9.614, 10.478], [6.675, 3.479, 5.125], [7.749, 2.419, 2.706], [2.055, 4.141, 5.811], [4.644, 6.555, 0.414], [0.788, 0.627, 6.219]]}}, "run_times": ["melt and quench on the learned potential PET-MAD-S 1.6 (with VASP's single points, to correct its pressure), 6 runs (99 to 102 atoms): 6,723 to 10,275 s each on 4 vCPUs (AMD EPYC).", "r²SCAN+rVV10 relaxation in VASP, 6 runs (99 to 102 atoms): 279 to 562 s each on 16 vCPUs (AMD EPYC).", "r²SCAN response to a field in VASP, 4 runs (99 to 101 atoms): 363 to 1,032 s each on 16 vCPUs (AMD EPYC, Intel Xeon).", "r²SCAN+rVV10 force constants in VASP, 4 runs (99 to 101 atoms): 396 to 660 s each on 16 vCPUs (AMD EPYC, Intel Xeon).", "r²SCAN+rVV10 elastic constants in VASP, 6 runs (99 to 102 atoms): 526 to 749 s each on 16 vCPUs (AMD EPYC, Intel Xeon).", "HSE06 levels in VASP, 4 runs (99 to 101 atoms): 87 to 167 s each on 16 vCPUs (AMD EPYC, Intel Xeon).", "r²SCAN optical spectrum in VASP, 4 runs (99 to 101 atoms): 333 to 363 s each on 16 vCPUs (AMD EPYC, Intel Xeon)."]}